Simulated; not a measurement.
{"formula": "MgHg2CdTe4", "space_group": "I-42m", "property": "point defect", "of": {"defect": "Li on Hg's site"}, "method": {"name": "r²SCAN+rVV10 supercell at one k-point, searched from several starting structures in PBEsol, corrected for its size, and set against HSE06's band edges", "program": "VASP 6.6.1, with our DFT code for the band edges and the permittivity, and pydefect 0.10.1 for the correction", "known_error": "Twenty-four acceptors' levels were 0.26 eV from measured ones on average, and mostly too deep; formation energies were 0.5 eV off for Schottky and Frenkel pairs, nearly all in halides, and a like calculation of neutral oxygen vacancies was 0.8 eV off."}, "notes": ["Charges from +1 to −1 were calculated, in a supercell of 48 atoms whose images lie 12.2 Å apart. There, at one mean-value k-point, away from Γ, VASP relaxed ten defect structures with PBEsol, and then, with r²SCAN+rVV10, the best at each charge that the defect held. A relaxation stops, often at its first step in the second functional, once it is predicted to gain under 4 meV more in the first or 8 meV in the second, and that gain is counted. One that runs out of steps may have up to 50 meV left. The size correction (after Kumagai and Oba) uses a static permittivity of 13.0 to 15.5 by axis.", "Only the nearest neighbours are listed, so longer bonds may be left out.", "The remaining notes are on the crystal's structure and ground state.", "The ground state's two gaps alone don't show whether spin–orbit coupling has inverted the bands.", "Without spin–orbit coupling, a narrow gap in r²SCAN+rVV10 of a compound of Sb, Te, Hg or Tl can be too wide as well as too narrow.", "With spin–orbit coupling a gap in r²SCAN+rVV10 is usually too narrow, unless the bands are inverted, so it needn't be nearer the real one than the gap without."], "structure": {"cell": {"a": 6.513, "c": 12.954}, "sites": [["Mg", "2a", 0, 0, 0], ["Hg", "4d", 0, 0.5, 0.25], ["Cd", "2b", 0, 0, 0.5], ["Te", "8i", 0.2475, 0.2475, 0.1231]], "relaxed_in": "r²SCAN+rVV10", "starting_structure": "a calculated one from the Alexandria database"}, "values": {"host_band_gap_eV": 1.11, "stable_charges": [0, -1], "transition_levels": [{"charges": "0/-1", "above_valence_band_eV": 0.03, "below_conduction_band_eV": 1.08, "kind": "shallow acceptor"}], "formation_energy_with_fermi_level_at_valence_band_top_eV": {"+1": 0.92, "0": 0.84, "-1": 0.87}, "formation_energy_with_fermi_level_in_mid_gap_eV": 0.31, "growth_for_these_energies": {"favours_the_defect": "most", "chemical_potentials_from_elements_at_0_K_eV": {"Li": -1.72, "Hg": -0.23}, "in_equilibrium_with": ["the phases into which the crystal would decompose, in its place", "solid HgTe from the Materials Project", "solid MgTe from the Materials Project", "solid Li₂Te from the Materials Project", "solid MgTe₂ from the Materials Project"]}}, "ground_state": {"method": "r²SCAN+rVV10", "program": "our DFT code", "energy_above_hull_meV_per_atom": 11, "magnetic_order": "none"}, "notes_on_the_results": {"notes": ["Aligned by the mean electrostatic potential, HSE06's valence-band top lies 0.22 eV below r²SCAN+rVV10's, and its conduction-band bottom 0.18 eV above r²SCAN+rVV10's, whose gap is 0.71 eV with the supercell's settings. These values leave out spin–orbit coupling, which narrows the ground state's gap by 0.24 eV. Unless it is said below, a deep level stays put while those edges move, so its depth changes by that edge's shift.", "The level (0/−1) is shallow: no deeper state of its hole was found by a search that began in PBEsol, and a hydrogen-like model with a calculated band mass of 0.44 free-electron masses binds it by roughly 0.028 eV. No positive state was found to be stable in the gap (though the crossing (+1/−1) lies only 0.03 eV inside the valence band).", "At a charge of −1, it has 4 Te at 2.74 Å, where Hg had 4 Te at 2.83 Å.", "At a charge of +1 it or the atoms near it can rearrange, but the best such structure that was found misses being stable by 0.08 eV where it comes nearest: it has 4 Te at 2.62 to 2.78 Å, where Hg had 4 Te at 2.83 Å, and lies 0.6 Å off the site, and 2 Te atoms have moved 0.9 Å towards the defect's site, and two Te have formed a bond of 2.85 Å.", "These energies put the crystal 11 meV per atom above its competing phases of other formulas, which is within the functional's error, so it is taken as level with them, which narrows the chemical potentials' range or fixes them.", "With the Fermi level less than 0.24 eV below the conduction-band bottom its energy is below zero, so it would form until it had pushed the Fermi level back."]}, "run_times": {"this_property": ["Our DFT code, r²SCAN single point, 2 runs (8 atoms): 9 s (32 k-points) and 15 s (147 k-points) on 4 vCPUs (AMD EPYC).", "Our DFT code, r²SCAN single point with band energies, 3 runs (8 atoms, 75 k-points): from 11 s (bands at 3 k-points) to 27 s (bands at 61 k-points) on 4 vCPUs (AMD EPYC), summing to 50 s.", "Our DFT code, HSE06 single point (8 atoms, 75 k-points): 44 s on 16 vCPUs (AMD EPYC).", "Our DFT code, r²SCAN DFPT Γ-point phonons, permittivity and Born charges with their ground state (8 atoms, 147 k-points, further k-points of its own for the field's response): 89 s on 16 vCPUs (AMD EPYC).", "pydefect, finite-size charge corrections, 9 runs: 2 to 3 s each on 4 vCPUs (Intel Xeon), summing to 21 s.", "Its runs, timed or not, include those on the perfect crystal, and any on an element, but not those behind its hull of competing phases."]}}